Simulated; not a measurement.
{"formula": "CuVO3F", "space_group": "P-1", "property": "band gap", "method": {"name": "HSE06, without phonons or spin–orbit coupling", "program": "dft", "known_error": "In our tests on nine magnetic oxides of copper, HSE06's gap was always wider than the measured one, by 1.4 eV on average."}, "notes": ["HSE06's band edges were sought on its k-mesh, at points where the ground state's bands lie at or near their edges, and where its own levels pointed to a narrower gap. So a place that symmetry doesn't fix is usually taken from those bands, and is only rough.", "Excitations within a partly filled d shell can absorb light far below this gap.", "Coordinates of k are in the reciprocal axes of the conventional cell.", "The remaining notes are on the crystal's structure and ground state.", "r²SCAN can choose the wrong magnetic order, or give one to a crystal that really has none."], "values": {"band_gap_eV": 3.41, "gap_type": "indirect", "valence_top_at": "near k = (0.5, 0.27, −0.29)", "conduction_bottom_at": "zone-boundary point k = (0, 0, 0.5)", "least_direct_gap_eV": 3.65, "least_direct_gap_at": "near k = (0.42, 0.43, −0.21)", "sizes_of_the_largest_moments_within_atomic_spheres_μB": {"Cu": 0.77}}, "structure": {"cell": {"a": 3.514, "b": 6.377, "c": 6.368, "alpha": 67.47, "beta": 87.75, "gamma": 83.04}, "sites": [["Cu", "2i", 0.2161, 0.3448, 0.2054], ["V", "2i", 0.2419, 0.1676, 0.7871], ["O", "2i", 0.1869, 0.3941, 0.887], ["O", "2i", 0.2224, 0.3075, 0.513], ["O", "2i", 0.2527, 0.9157, 0.1448], ["F", "2i", 0.312, 0.8576, 0.7415]], "relaxed_in": "r²SCAN", "starting_structure": "a calculated one from the Open Quantum Materials Database"}, "ground_state": {"method": "r²SCAN", "program": "dft", "energy_above_hull_meV_per_atom": 0, "band_gap_eV": 1.43, "magnetic_order": "antiferromagnetic"}, "run_times": {"this_property": ["HSE06 single point with band energies (12 atoms, 54 k-points, bands at 12 k-points, spin-polarised): 51 s on 16 vCPUs (AMD EPYC)."]}}